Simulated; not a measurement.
{"formula": "C36H20Fe4O12P2S2", "space_group": "P-1", "property": "Mössbauer parameters", "of": {"nucleus": "57Fe"}, "method": {"name": "r²SCAN+rVV10", "program": "dft", "known_error": "In our tests its isomer shifts missed 37 measured ones by 0.07 mm/s on average, and its splittings were typically a quarter off, but far more in FeSi, FeP and FeSe and where d orbitals are nearly degenerate."}, "notes": ["The parameters are for atoms at rest. Velocities are for the γ ray of 14.41 keV. The splitting has the sign of eQVzz, for the excited level's tabulated quadrupole moment Q of +160 mb (Stone, IAEA, INDC(NDS)-0833, 2021). A site's number counts its element's sites in the structure's order.", "The isomer shift is against α-iron, at room temperature, from the density at the nucleus by a straight line that is fitted to the measured shifts of 37 sites.", "The remaining notes are on the crystal's structure and ground state.", "In a crystal of molecules, the gap in r²SCAN+rVV10 was typically 35 to 45% narrower than by G₀W₀ in our tests."], "values": {"sites": {"Fe1": {"isomer_shift_mm_per_s": -0.21, "quadrupole_splitting_mm_per_s": 0.92, "Vzz_1e21_V_per_m2": 5.4, "asymmetry": 0.37, "Vzz_axis": "at 13° to its shortest bond (to C)"}, "Fe2": {"isomer_shift_mm_per_s": -0.21, "quadrupole_splitting_mm_per_s": 1.01, "Vzz_1e21_V_per_m2": 5.9, "asymmetry": 0.45, "Vzz_axis": "at 15° to its shortest bond (to C)"}}, "mean_isomer_shift_mm_per_s": -0.21}, "structure": {"cell": {"a": 9.884, "b": 10.387, "c": 11.236, "alpha": 103.37, "beta": 101.74, "gamma": 116.99}, "sites": [["Fe", "2i", 0.0935, 0.2197, 0.3824], ["Fe", "2i", 0.1902, 0.8874, 0.5966], ["H", "2i", -0.017, 0.0615, 0.891], ["H", "2i", 0.1037, 0.5958, 0.7439], ["H", "2i", 0.0936, 0.3173, 0.0601], ["H", "2i", 0.1319, 0.4688, 0.897], ["H", "2i", 0.229, 0.6115, 0.1366], ["H", "2i", 0.2816, 1.0163, 0.0688], ["H", "2i", 0.3071, 0.8872, 0.2199], ["H", "2i", 0.393, 0.5003, 0.1663], ["H", "2i", 0.4679, 0.1745, 0.9227], ["H", "2i", 0.4223, 0.5717, 0.9051], ["C", "2i", 0.1132, 0.1418, 0.9345], ["C", "2i", 0.1177, 0.7945, 0.4237], ["C", "2i", 0.1492, 0.6615, 0.8479], ["C", "2i", 0.1649, 0.5889, 0.9347], ["C", "2i", 0.1598, 0.3934, 0.353], ["C", "2i", 0.1761, 0.2861, 0.031], ["C", "2i", 0.1881, 0.8158, 0.8943], ["C", "2i", 0.2118, 0.3237, 0.5526], ["C", "2i", 0.2177, 0.1004, 0.8953], ["C", "2i", 0.2201, 0.6688, 0.0688], ["C", "2i", 0.2271, 0.177, 0.3263], ["C", "2i", 0.2485, 0.8966, 0.0297], ["C", "2i", 0.2634, 0.8233, 0.1158], ["C", "2i", 0.268, 0.7694, 0.6205], ["C", "2i", 0.3432, 0.3886, 0.0898], ["C", "2i", 0.3749, 0.0552, 0.6247], ["C", "2i", 0.3856, 0.2057, 0.9524], ["C", "2i", 0.4477, 0.3484, 0.0498], ["P", "2i", 0.1436, 0.9058, 0.7836], ["O", "2i", 0.0738, 0.7327, 0.3126], ["O", "2i", 0.2115, 0.5079, 0.3351], ["O", "2i", 0.2909, 0.392, 0.6612], ["O", "2i", 0.3183, 0.1507, 0.2952], ["O", "2i", 0.3208, 0.6935, 0.6345], ["O", "2i", 0.491, 0.1653, 0.6364], ["S", "2i", 0.0508, 0.0092, 0.5969]], "relaxed_in": "r²SCAN+rVV10", "starting_structure": "a measured one from the Crystallography Open Database"}, "ground_state": {"method": "r²SCAN+rVV10", "program": "dft", "energy_above_hull_meV_per_atom": 331, "magnetic_order": "none"}, "notes_on_the_results": {"notes": ["By Löwdin's projections, Fe1's d orbitals hold 6.94 electrons, and dxy + dx²−y² − (dxz + dyz)/2 − dz² is +0.18, with z along the axis of Vzz; Fe2's d orbitals hold 6.95 electrons, and dxy + dx²−y² − (dxz + dyz)/2 − dz² is +0.18, with z along the axis of Vzz. These counts move charge from anions to cations, so they compare only between sites with like neighbours, and to about 0.03 electron. A positive imbalance makes Vzz more positive, but uneven p orbitals, which aren't counted, often outweigh it.", "The remaining notes are on the crystal's structure and ground state.", "Its volume ends 8% smaller than in the measured structure from which it began. The calculation leaves out thermal and zero-point expansion."]}, "run_times": {"this_property": ["r²SCAN+rVV10 single point with electric field gradients (76 atoms, 48 k-points): 1.7 min on 16 vCPUs (Intel Xeon).", "r²SCAN+rVV10 single point (76 atoms, 48 k-points): 2.4 min on 16 vCPUs (Intel Xeon).", "Together these used 66 vCPU-minutes."]}}